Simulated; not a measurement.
{"formula": "VCrRhIr", "space_group": "Pmmm", "property": "relaxed structure and formation energy", "method": {"name": "r²SCAN", "program": "dft", "known_error": "On magnetic metals in our tests, it missed measured formation enthalpies by 0.08 eV per atom and volumes by 2% on average. Its competing phases and elements may have used any of our builds. Put on one zero, their energies agreed within 0.13 meV per atom in nine of ten, but about one magnetic run in fifty ended in another state."}, "notes": ["A learned potential took the relaxation's first steps, and DFT finished it. No distortion of lower symmetry was looked for, except any that an order of spins or orbitals brings, so the crystal may be unstable against one.", "The values with spin–orbit coupling rest on a further run, with no atom moved and the spins started along c. All the others leave it out.", "The hull is built from a list of measured and predicted phases of these elements, in the same method. Most of those were relaxed by a learned potential and then loosely by DFT, which in a few left the potential's cell as it was.", "In our tests the cohesive energies of 22 transition metals missed by 0.4 eV per atom on average, and a compound carries its elements' errors in proportion.", "The states at the Fermi level are averaged over about 0.1 eV.", "Our list of phases has no other structure of this formula, so none was compared.", "r²SCAN puts the magnetic metals Cr, Fe and Co too low in energy beside many of their compounds, so one that has been made can seem unstable, most of all where that element is among its competing phases. In our tests, the formation energies of CoSb, Co₂P, Zr₂Co, HfCo₂, FeGe, FeSi and Cr₃Si lay about 0.1 to 0.2 eV per atom above measured ones, but those of Pt's alloys with Cr or Fe (CrPt₃, FePt, FePt₃ and Fe₃Pt) lay about as far below.", "r²SCAN can give a metal moments that are too large, or that the real one lacks, and can choose the wrong order."], "values": {"formation_energy_eV_per_atom": -0.346, "energy_above_hull_meV_per_atom": 39, "cohesive_energy_eV_per_atom": 5.53, "band_gap_eV": 0.0, "states_at_fermi_level_per_eV_per_atom": 0.64, "unenhanced_sommerfeld_coefficient_mJ_per_K2_per_mol_of_atoms": 1.51, "density_g_per_cm3": 12.21, "volume_Å3_per_atom": 13.53, "magnetic_order": "antiferromagnetic", "kind_of_order_is_decided_in_this_method": true, "net_moment_μB_per_formula_unit": 0.0, "formation_energy_with_spin_orbit_eV_per_atom": -0.346, "band_gap_with_spin_orbit_eV": 0.0, "states_at_fermi_level_with_spin_orbit_per_eV_per_atom": 0.65, "dimensions_of_bonding": 3, "is_polar": false, "nearest_neighbours_Å": {"Cr–Rh": 2.64, "V–Ir": 2.64}, "neighbours": {"V": "4 Ir at 2.64 Å, 4 Rh at 2.65 Å and 4 Cr at 2.74 Å [cuboctahedron]", "Cr": "4 Rh at 2.64 Å, 4 Ir at 2.65 Å and 4 V at 2.74 Å [cuboctahedron]", "Rh": "4 Cr at 2.64 Å, 4 V at 2.65 Å and 4 Ir at 2.74 Å [cuboctahedron]", "Ir": "4 V at 2.64 Å, 4 Cr at 2.65 Å and 4 Rh at 2.74 Å [cuboctahedron]"}, "shortest_distances_of_other_pairs_Å": {"V–V": 3.59, "Cr–Cr": 3.59, "Rh–Rh": 3.59, "Ir–Ir": 3.59}, "lowest_mixture_of_other_formulas": [{"formula": "VRh3", "space_group": "P6_3/mmc", "share_of_atoms": 0.333, "formation_energy_eV_per_atom": -0.424, "structure_is_from": "the Materials Project"}, {"formula": "VIr", "space_group": "Cmmm", "share_of_atoms": 0.25, "formation_energy_eV_per_atom": -0.605, "structure_is_from": "the Materials Project"}, {"formula": "Cr", "share_of_atoms": 0.25}, {"formula": "VIr3", "space_group": "P6_3/mmc", "share_of_atoms": 0.167, "formation_energy_eV_per_atom": -0.554, "structure_is_from": "the Materials Project"}], "energy_above_that_mixture_meV_per_atom": 39}, "structure": {"cell": {"a": 3.595, "b": 3.902, "c": 3.858}, "sites": [["V", "1a", 0, 0, 0], ["Cr", "1g", 0, 0.5, 0.5], ["Rh", "1f", 0.5, 0.5, 0], ["Ir", "1d", 0.5, 0, 0.5]], "relaxed_in": "r²SCAN", "before_relaxation": {"source": "a calculated one from the Alexandria database", "space_group": "Pmmm", "cell": {"a": 3.672, "b": 3.837, "c": 3.846}, "sites": [["V", "1a", 0, 0, 0], ["Cr", "1g", 0, 0.5, 0.5], ["Rh", "1f", 0.5, 0.5, 0], ["Ir", "1d", 0.5, 0, 0.5]]}}, "notes_on_the_results": {"notes": ["The formation energy is relative to bcc V, antiferromagnetic bcc Cr, fcc Rh and fcc Ir.", "The VRh₃ in the mixture lies 9 meV per atom below a measured form, which is in space group Pm-3m (COD 1523066).", "The VIr₃ in the mixture lies 19 meV per atom below a measured form, which is in space group Pm-3m (COD 1538096)."]}, "run_times": {"relaxation_and_ground_state": ["The learned potential PET-OMat, first guess at the structure, which DFT may not use (4 atoms): 9 s on 4 vCPUs (AMD EPYC).", "r²SCAN single point, 2 runs (4 atoms, spin-polarised): 19 s (180 k-points) and 28 s (588 k-points, light settings) on 4 vCPUs (Intel Xeon).", "r²SCAN relaxation, 5 runs (spin-polarised): from 12 s (4 atoms, 686 k-points, 6 steps) to 29 s (4 atoms, 3,744 k-points, 5 steps) on 16 vCPUs (AMD EPYC), summing to 91 s.", "r²SCAN single point, 15 runs (light settings): from 6 s (4 atoms, 588 k-points) to 19 s (8 atoms, 294 k-points, spin-polarised) on 4 vCPUs, summing to 3.2 min.", "r²SCAN single point (8 atoms, 784 k-points, spin-polarised): 13 s on 16 vCPUs (AMD EPYC).", "r²SCAN single point with band energies (8 atoms, 784 k-points, bands at 344 k-points, spin-polarised): 23 s on 16 vCPUs (AMD EPYC).", "r²SCAN single point with density of states (8 atoms, 6×6×6 k-mesh, 12×12×12 k-mesh for the density of states, spin-polarised): 13 s on 16 vCPUs (AMD EPYC).", "r²SCAN+SOC single point with density of states (8 atoms, 6×6×6 k-mesh, 12×12×12 k-mesh for the density of states): 42 s on 16 vCPUs (AMD EPYC).", "Together these used 65 vCPU-minutes."]}}